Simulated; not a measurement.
{"formula": "SrCuAgAs2", "space_group": "P4/nmm", "property": "electric field gradients and quadrupole couplings", "method": {"name": "r²SCAN", "program": "dft", "known_error": "In our tests on 74 crystals, 83 quadrupole couplings of various elements lay typically 10% from the measured ones, and within 25% four times in five, though small ones can be far off."}, "notes": ["The gradients are for atoms at rest. Vzz is the tensor's principal value of largest size. A coupling is the size of eQVzz/h, for the isotope's tabulated quadrupole moment Q (Stone, IAEA, INDC(NDS)-0833, 2021). A site's number counts its element's sites in the structure's order."], "caution": "Some of these results are doubtful; see the notes after them.", "structure": {"origin_choice": 2, "cell": {"a": 4.328, "c": 10.95}, "sites": [["Sr", "2c", 0.25, 0.25, 0.2307], ["Cu", "2a", 0.75, 0.25, 0], ["Ag", "2c", 0.25, 0.25, 0.6465], ["As", "2b", 0.75, 0.25, 0.5], ["As", "2c", 0.25, 0.25, 0.8815]], "relaxed_in": "r²SCAN", "starting_structure": "a calculated one from the Open Quantum Materials Database"}, "values": {"sites": {"Sr": {"Vzz_1e21_V_per_m2": 1.58, "asymmetry": 0.0, "isotope": "87Sr", "quadrupole_coupling_size_MHz": 11.7, "highest_NQR_line_MHz": 1.94}, "Cu": {"Vzz_1e21_V_per_m2": 0.82, "asymmetry": 0.0, "Vzz_axis": "along c", "isotope": "63Cu", "quadrupole_coupling_size_MHz": 4.36, "highest_NQR_line_MHz": 2.18}, "Ag": {"Vzz_1e21_V_per_m2": -8.25, "asymmetry": 0.0}, "As1": {"Vzz_1e21_V_per_m2": -16.5, "asymmetry": 0.0, "isotope": "75As", "quadrupole_coupling_size_MHz": 124, "highest_NQR_line_MHz": 62.1}, "As2": {"Vzz_1e21_V_per_m2": 2.44, "asymmetry": 0.0, "isotope": "75As", "quadrupole_coupling_size_MHz": 18.3, "highest_NQR_line_MHz": 9.17}}}, "ground_state": {"method": "r²SCAN", "program": "dft", "energy_above_hull_meV_per_atom": 78, "magnetic_order": "none"}, "notes_on_the_results": {"notes": ["By Löwdin's projections, Cu's d orbitals hold 9.76 electrons, and dxy + dx²−y² − (dxz + dyz)/2 − dz² is +0.02, with z along the axis of Vzz. These counts move charge from anions to cations, so they compare only between sites with like neighbours, and to about 0.03 electron. A positive imbalance makes Vzz more positive, but uneven p orbitals, which aren't counted, often outweigh it.", "At Sr, Ag, As1 and As2, a coarser mesh of k-points may change the gradient by up to a quarter, or by 0.04 × 10²¹ V/m² where it is small."]}, "run_times": {"this_property": ["r²SCAN single point with electric field gradients, 2 runs (10 atoms): 13 s (968 k-points) and 16 s (1,960 k-points) on 16 vCPUs (AMD EPYC).", "r²SCAN single point (10 atoms, 432 k-points): 26 s on 4 vCPUs (AMD EPYC).", "Together these used 9.5 vCPU-minutes."]}}